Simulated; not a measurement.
{"formula": "RbTlIrCl6", "space_group": "P312", "property": "band gap", "method": {"name": "HSE06, without phonons or spin–orbit coupling", "program": "dft", "known_error": "We have no test on such magnets, and in our tests on 44 magnetic insulators of 3d metals HSE06 missed the measured gap by 0.7 eV on average."}, "notes": ["Whether the gap is direct is judged in the zone of the magnetic cell, which is twice as large as the crystal's primitive cell and folds its bands.", "In our tests on eight semiconductors of Ru or Ir, HSE06's gaps were 0.3 eV wider than measured on average, and r²SCAN's were the nearer in six.", "Spin–orbit coupling, which is left out, may narrow or close this gap.", "In our tests on 202 insulators with thallium, it took 0.15 eV off the gap in the median, and up to 1.0.", "HSE06 with spin–orbit coupling isn't set up here for magnets.", "An atomic sphere holds only a third to three quarters of a 4d or 5d ion's spin.", "The remaining notes are on the crystal's structure and ground state.", "r²SCAN+rVV10 can choose the wrong magnetic order, or give one to a crystal that really has none."], "structure": {"cell": {"a": 7.059, "c": 6.468}, "sites": [["Rb", "1a", 0, 0, 0], ["Tl", "1d", "1/3", "2/3", 0.5], ["Ir", "1f", "2/3", "1/3", 0.5], ["Cl", "6l", 0.3984, 0.0634, 0.71]], "relaxed_in": "r²SCAN+rVV10", "starting_structure": "a calculated one from the Alexandria database"}, "values": {"band_gap_eV": 0.72, "gap_type": "indirect", "least_direct_gap_eV": 0.76, "band_gap_with_spin_orbit_eV": null, "sizes_of_the_largest_moments_within_atomic_spheres_μB": {"Tl": 0.21, "Ir": 0.19}}, "ground_state": {"method": "r²SCAN+rVV10", "program": "dft", "energy_above_hull_meV_per_atom": 107, "band_gap_eV": 0.28, "band_gap_with_spin_orbit_eV": 0.0, "magnetic_order": "antiferromagnetic"}, "run_times": {"this_property": ["HSE06 single point with band energies, 2 runs (18 atoms, 18 k-points, spin-polarised): 2.4 min (bands at 3 k-points) and 2.9 min (bands at 5 k-points) on 16 vCPUs (Intel Xeon).", "PBEsol+U single point (18 atoms, 2×2×2 k-mesh, spin-polarised): 12 s on 4 vCPUs (Intel Xeon).", "HSE06 single point (18 atoms, 18 k-points, spin-polarised): 36 s on 16 vCPUs (Intel Xeon).", "Together these used 95 vCPU-minutes."]}}